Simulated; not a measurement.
{"formula": "LiNbO3", "space_group": "R3c", "property": "point defect", "of": {"defect": "C on O's site"}, "method": {"name": "HSE06 supercell at one k-point, with the atoms relaxed from where r²SCAN left them after a search in PBEsol, and corrected for its size, with r²SCAN's changes of energy in a larger supercell of 190 atoms", "program": "VASP 6.6.1, with our DFT code for the band gap and the permittivities, and pydefect 0.10.1 for the correction", "known_error": "Only two deep acceptors' levels were checked, which were 0.06 and 0.13 eV deeper than measured; those tests had no larger supercell and no relaxation in the hybrid."}, "notes": ["Charges from +4 to −2 were calculated, in a supercell of 80 atoms whose images lie 10.3 Å apart. There, at one mean-value k-point, away from Γ, VASP relaxed 66 defect structures with PBEsol, and then, with r²SCAN, the best at each charge that the defect held. A relaxation stops, often at its first step in the second functional, once it is predicted to gain under 4 meV more in the first or 8 meV in the second, and that gain is counted. One that runs out of steps may have up to 50 meV left. The size correction (after Kumagai and Oba) uses a static permittivity of 24 to 39 by axis.", "In such a compound of Nb, HSE06's gap may be too wide as well as too narrow, and the levels' depths err with it.", "The remaining notes are on the crystal's structure and ground state.", "In a wide-gap oxide of Ti, V, Nb, Ta, Mo or W, the gap in r²SCAN is typically 0 to 15% below the measured edge of absorption, by our tests."], "caution": "Some of these results are doubtful; see the notes after them.", "structure": {"cell": {"a": 5.137, "c": 13.885}, "sites": [["Li", "6a", 0, 0, 0], ["Nb", "6a", 0, 0, 0.2178], ["O", "18b", 0.0448, 0.3436, 0.2808]], "relaxed_in": "r²SCAN", "starting_structure": "a measured one from the Crystallography Open Database"}, "values": {"host_band_gap_eV": 5.12, "stable_charges": [4, -2], "further_charges_may_be_stable": true, "transition_levels": [{"charges": "+4/-2", "above_valence_band_eV": 3.5, "below_conduction_band_eV": 1.63}]}, "ground_state": {"method": "r²SCAN", "program": "our DFT code", "energy_above_hull_meV_per_atom": 0, "magnetic_order": "none"}, "notes_on_the_results": {"notes": ["VASP then relaxed the perfect cell and seven of the defect's structures in HSE06, on the same lattice. The perfect cell's atoms moved by up to 0.03 Å, which gained 0.18 eV, and the defect's structures were given the same moves beforehand. The valence-band top is the perfect cell's highest level, moved by r²SCAN's step from its k-point to the true top. The gap of 5.12 eV is HSE06's by our DFT code on r²SCAN's structure, plus the 0.09 eV by which relaxing widened it at the cell's k-point.", "With r²SCAN, VASP also relaxed the states that are stable or nearly so in a larger supercell, of 190 atoms whose images lie 13.7 Å apart, and corrected them likewise. That changed their energies by +0.16 eV at +4, −0.03 eV at +3, −0.04 eV at +2, +0.01 eV at +1, +0.01 eV at 0, 0.00 eV at −1 and +0.02 eV at −2. HSE06 wasn't run in that cell, and its energies at those charges are given the same changes.", "As the Fermi level rises through the gap, the defect's charge goes from +4 to −2. (+4/−2) lies 3.50 eV above the valence-band top and 1.63 eV below the conduction-band bottom. It takes more than one electron at once (negative U), and there the charge +3 lies 0.45 eV higher, +2 lies 0.22 eV higher, +1 lies 0.51 eV higher, 0 lies 0.24 eV higher and −1 lies 0.46 eV higher.", "Counting from the valence-band top, the study from r²SCAN's energies, in HSE06's gap of 5.03 eV on r²SCAN's structure, has (+4/−2) at 3.39 eV.", "At a charge of −2, it has 2 Nb at 1.89 to 1.93 Å and 2 Li at 2.11 to 2.24 Å, where O had 2 Nb at 1.86 to 2.13 Å and 2 Li at 2.07 to 2.25 Å. At a charge of +4, it has 2 O at 1.29 Å, where O had 2 Nb at 1.86 to 2.13 Å and 2 Li at 2.07 to 2.25 Å, and lies 1.7 Å off the site, and one Li atom has moved 1.3 Å away from the defect's site.", "At a charge of +2 it can rearrange, but the best such structure that was found misses being stable by 0.22 eV where it comes nearest: it has 2 O at 1.41 Å, where O had 2 Nb at 1.86 to 2.13 Å and 2 Li at 2.07 to 2.25 Å, and lies 1.4 Å off the site, and 2 O atoms have moved 0.6 to 0.7 Å towards the defect's site.", "The defect's own relaxation in HSE06 gained 0.04 eV at +4, 0.06 eV at +3, 0.04 eV at +2, 0.03 eV at +1, 0.03 eV at 0, 0.01 eV at −1 and 0.02 eV at −2.", "The following capture's numbers are only for information, and aren't settled, since one of its two states isn't counted as stable. At a charge of −2 the defect can capture a hole from the valence-band top, which frees 3.04 eV. The atoms then move, by 1.7 amu^½ Å in mass-weighted distance, and give 0.94 eV to phonons, so the emission peaks at 2.10 eV. Of that relaxation, 0.31 eV is the correction for the cell's size, mostly for the ions' polarisation beyond it. The motion and its forces are only those within the cell. By the forces that set off that motion, the phonons' mean energy is 72 meV, and so the Huang–Rhys factor is 13. That makes the band 0.62 eV wide at half its height in the cold, and 0.65 eV at 300 K. The two states' parabolas cross 1.2 eV up, which is the classical barrier to capture without light. Any error in HSE06's gap passes into these energies. This capture is at the level (−1/−2), 3.04 eV above the valence-band top and 2.08 eV below the conduction-band bottom. That isn't among the levels above, since the state at a charge of −1 misses being stable by 0.46 eV where it comes nearest. In that state, with one unpaired electron and 55% of the atoms' spin on one C, it has 2 Nb at 1.96 to 2.06 Å and 2 Li at 2.14 to 2.24 Å, where O had 2 Nb at 1.86 to 2.13 Å and 2 Li at 2.07 to 2.25 Å.", "No charge more positive than +4 was calculated, though it may reach one, so a level may be missing. Only the nearest neighbours are listed, so longer bonds may be left out."]}, "run_times": {"this_property": ["Our DFT code, r²SCAN single point (10 atoms, 108 k-points): 6 s on 4 vCPUs (AMD EPYC).", "Our DFT code, HSE06 single point with band energies (10 atoms, 4×4×4 k-mesh, bands at 5 k-points): 23 s on 16 vCPUs (AMD EPYC).", "Our DFT code, r²SCAN single point with band energies (10 atoms, 6×6×6 k-mesh, bands at 4 k-points): 8 s on 4 vCPUs (AMD EPYC).", "Our DFT code, r²SCAN DFPT Γ-point phonons, permittivity and Born charges with their ground state (10 atoms, 108 k-points, 108-point k-mesh for the density and further k-points of its own for the field's response): 26 s on 4 vCPUs (AMD EPYC 9R45).", "pydefect, finite-size charge corrections, 68 runs: 2 to 4 s each on 4 vCPUs, summing to 2.6 min.", "Its runs, timed or not, include those on the perfect crystal, and the semilocal search for the defect's structures."]}}